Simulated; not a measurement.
{"formula": "Bi2TeSeI2", "space_group": "Pm", "property": "orbital make-up of the electronic states", "method": {"name": "r²SCAN+rVV10, with Löwdin's projections of the states", "program": "our DFT code", "known_error": "In our tests on 61 crystals, our DFT code and VASP agreed within 0.05 eV on a centre and 1 point on a share nine times in ten, but another choice of orbitals often changes a share by 10 to 60% of itself, and typically moves a centre by 0.1 eV, or by 0.3 for an early metal's d and 0.7 for a metal's p."}, "notes": ["Our DFT code projects the states on free atoms' orbitals, made orthogonal by Löwdin's method, and our own script averages over energy, so counts and shares are approximate.", "A shell's centre is the mean energy of the middle 80% of its filled states, over all its element's atoms, and its marks are the means around their 10% and 90% points. Its count includes its share of the bonds, so a formally empty shell has one too.", "Energies are from the valence-band top, and states are counted down to −17 eV. A shell may have gaps between its marks, so its centre is a mean and needn't be a level. Weight in a distant band can pull a mark far out, and the centre too.", "The shares of the highest filled and the lowest empty state are means over any states that are degenerate with them. Those within 0.3 eV can differ, since a flatter band nearby can outweigh that state.", "The rest of the states lies in shells that aren't named, such as most elements' outer s, or in no orbital, as between the atoms.", "These states are calculated without spin–orbit coupling, which would split Bi 6p, I 5p, Se 4p and Te 5p, and could mix or swap the make-up of the band edges.", "The remaining notes are on the crystal's structure and ground state.", "Without spin–orbit coupling, the gap in r²SCAN+rVV10 of a compound of Pb, Bi or Po can be far wider than the real one, as it is in PbTe and Bi₂Te₃.", "With spin–orbit coupling a gap in r²SCAN+rVV10 is usually too narrow, so it needn't be nearer the real one than the gap without."], "values": {"filled_shells": {"Bi 6s": {"electrons_per_atom": 2.0, "centre_eV": -10.2, "lower_mark_eV": -13.0, "upper_mark_eV": -4.1}, "Bi 6p": {"electrons_per_atom": 2.4, "centre_eV": null, "lower_mark_eV": null, "upper_mark_eV": -1.4}, "Te 5s": {"electrons_per_atom": 1.9, "centre_eV": -10.09, "lower_mark_eV": -11.6, "upper_mark_eV": -7.0}, "Te 5p": {"electrons_per_atom": 4.3, "centre_eV": -1.6, "lower_mark_eV": -4.3, "upper_mark_eV": -0.3}, "Se 4p": {"electrons_per_atom": 4.5, "centre_eV": -1.95, "lower_mark_eV": -4.5, "upper_mark_eV": -0.6}, "I 5p": {"electrons_per_atom": 5.3, "centre_eV": -1.9, "lower_mark_eV": -3.6, "upper_mark_eV": -0.6}}, "shares_within_0.3_eV_of_the_valence_band_top_percent": {"Te 5p": 39, "I 5p": 27, "Se 4p": 20, "Bi 6s": 9, "Bi 6p": 4, "the rest": 1}, "shares_within_0.3_eV_of_the_conduction_band_bottom_percent": {"Bi 6p": 68, "I 5p": 10, "Se 4p": 4, "Te 5p": 3, "Te 5s": 3, "the rest": 12}, "shares_of_the_highest_filled_state_percent": {"Te 5p": 39, "Se 4p": 28, "I 5p": 19, "Bi 6s": 10, "Bi 6p": 2, "the rest": 2}, "shares_of_the_lowest_empty_state_percent": {"Bi 6p": 73, "I 5p": 5, "Te 5s": 4, "Se 4p": 2, "Te 5p": 2, "the rest": 14}}, "structure": {"cell": {"a": 6.876, "b": 4.287, "c": 7.598, "beta": 90.78}, "sites": [["Bi", "1a", 0, 0, 0], ["Bi", "1b", 0.0327, 0.5, 0.4473], ["Te", "1a", 0.2937, 0, 0.2986], ["Se", "1b", 0.7816, 0.5, 0.1493], ["I", "1a", 0.7398, 0, 0.6328], ["I", "1b", 0.2891, 0.5, 0.8162]], "relaxed_in": "r²SCAN+rVV10", "starting_structure": "a calculated one from the Open Quantum Materials Database"}, "ground_state": {"method": "r²SCAN+rVV10", "program": "our DFT code", "energy_above_hull_meV_per_atom": 12, "magnetic_order": "none"}, "notes_on_the_results": {"notes": ["Part of Bi 6p lies far down, among the s bands, which pull its lower mark down to −9.4 eV, and can pull its centre too, which comes out at −3.36 eV, so neither is given as a value."]}, "run_times": {"this_property": ["Our DFT code, r²SCAN+rVV10 single point with density of states (6 atoms, 96 k-points, 832-point k-mesh for the density of states): 19 s on 16 vCPUs (AMD EPYC)."]}}